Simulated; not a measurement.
{"formula": "CsMnTiS3", "space_group": "P-1", "property": "band gap", "method": {"name": "HSE06, without phonons or spin–orbit coupling", "program": "dft", "known_error": "In our tests on 44 magnetic insulators of 3d metals, HSE06 missed the measured gap, mostly an edge of absorption, by 0.7 eV on average, and was usually too wide."}, "notes": ["The least direct gap is taken within one spin.", "HSE06 can hold up moments and open a false gap in a compound that is really a metal, as many with one d electron or a mixed valence are.", "Coordinates of k are in the reciprocal axes of the conventional cell.", "The remaining notes are on the crystal's structure and ground state.", "r²SCAN can choose the wrong magnetic order, or give one to a crystal that really has none."], "caution": "The crystal's structure or ground state is in some doubt; see the notes after the results.", "structure": {"cell": {"a": 7.491, "b": 8.011, "c": 10.583, "alpha": 85.6, "beta": 69.33, "gamma": 76.79}, "sites": [["Cs", "2i", 0.2456, 0.517, 0.2494], ["Cs", "2i", 0.2537, 0.4831, 0.749], ["Mn", "2i", 0.1117, 0.0666, 0.2548], ["Mn", "2i", 0.3888, 0.9283, 0.7602], ["Ti", "1a", 0, 0, 0], ["Ti", "1d", 0.5, 0, 0], ["Ti", "2i", 0.2539, 0.0027, 0.4892], ["S", "2i", 0.037, 0.7874, 0.5421], ["S", "2i", 0.0988, 0.1047, 0.7499], ["S", "2i", 0.1749, 0.2091, 0.0481], ["S", "2i", 0.3241, 0.7815, 0.9598], ["S", "2i", 0.4062, 0.8888, 0.2487], ["S", "2i", 0.4673, 0.2093, 0.4503]], "relaxed_in": "r²SCAN", "starting_structure": "a calculated one from the Alexandria database"}, "values": {"band_gap_eV": 1.76, "gap_type": "between opposite spins", "valence_top_at": "zone-boundary point k = (0, 0.5, −0.5)", "conduction_bottom_at": "zone-boundary point k = (0, 0.5, 0)", "least_direct_gap_eV": 1.9, "least_direct_gap_at": "zone-boundary point k = (0, 0.5, −0.5)"}, "ground_state": {"method": "r²SCAN", "program": "dft", "energy_above_hull_meV_per_atom": 61, "band_gap_eV": 0.33, "magnetic_order": "ferrimagnetic", "kind_of_order_is_decided_in_this_method": false}, "notes_on_the_results": {"notes": ["The valence top is in the spin of the positive moments, and the conduction bottom in the other.", "The remaining notes are on the crystal's structure and ground state.", "The crystal's relaxation began in space group Cmcm with 12 atoms in the primitive cell, and didn't keep that symmetry.", "The magnetic order is undecided, since the runs disagree on how the lowest states rank.", "Against the structure on which the magnetic orders were first compared, the lowest one's relaxation strains the crystal by up to 1.0% and shifts atoms by up to 0.11 Å."]}, "run_times": {"this_property": ["HSE06 single point with band energies (24 atoms, 18 k-points, bands at 9 k-points, spin-polarised): 49 s on 32 vCPUs (AMD EPYC)."]}}